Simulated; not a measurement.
{"formula": "Y2NiAu", "space_group": "P2_1/m", "property": "relaxed structure and formation energy", "method": {"name": "r²SCAN", "program": "our DFT code", "known_error": "On alloys and other crystals with few anions or none in our tests, it missed measured formation enthalpies by 0.05 eV per atom and volumes by 1.5% on average. Its competing phases and elements may have used any of our builds. Put on one zero, their energies agreed within 0.13 meV per atom in nine of ten, but about one magnetic run in fifty ended in another state."}, "notes": ["A learned potential took the relaxation's first steps, and DFT finished it. No distortion of lower symmetry was looked for, except any that an order of spins or orbitals brings, so the crystal may be unstable against one.", "The values with spin–orbit coupling rest on a further run, with no atom moved. All the others leave it out. In our tests on six compounds, our DFT code and VASP differed by 0.01 eV per atom on average in the coupling's effect on the formation energy.", "The hull is built from a list of measured and predicted phases of these elements, in the same method. Most of those were relaxed by a learned potential and then loosely by DFT, which in a few left the potential's cell as it was.", "In our tests the cohesive energies of 22 transition metals missed by 0.4 eV per atom on average, and a compound carries its elements' errors in proportion.", "The states at the Fermi level are averaged over about 0.1 eV.", "A label such as Y1 counts that element's sites, in the structure's order.", "The formation energy is relative to hcp Y (ferromagnetic in r²SCAN, unlike the real metal; the moments lower that metal by about 40 meV per Y atom), ferromagnetic fcc Ni and fcc Au.", "Our list of phases has no other structure of this formula, so none was compared."], "structure": {"cell": {"a": 5.583, "b": 4.435, "c": 7.609, "beta": 110.68}, "sites": [["Y", "2e", 0.2121, 0.25, 0.4332], ["Y", "2e", 0.2286, 0.25, 0.9261], ["Ni", "2e", 0.6565, 0.25, 0.2903], ["Au", "2e", 0.659, 0.25, 0.7868]], "relaxed_in": "r²SCAN", "before_relaxation": {"source": "a calculated one from the Alexandria database", "space_group": "P2_1/m", "cell": {"a": 5.623, "b": 4.504, "c": 7.549, "beta": 110.28}, "sites": [["Y", "2e", 0.211, 0.25, 0.4328], ["Y", "2e", 0.2296, 0.25, 0.9265], ["Ni", "2e", 0.6579, 0.25, 0.2911], ["Au", "2e", 0.6623, 0.25, 0.7868]]}}, "values": {"formation_energy_eV_per_atom": -0.644, "energy_above_hull_meV_per_atom": 22, "cohesive_energy_eV_per_atom": 4.72, "band_gap_eV": 0.0, "states_at_fermi_level_per_eV_per_atom": 0.61, "unenhanced_sommerfeld_coefficient_mJ_per_K2_per_mol_of_atoms": 1.43, "density_g_per_cm3": 8.17, "volume_Å3_per_atom": 22.03, "magnetic_order": "none", "formation_energy_with_spin_orbit_eV_per_atom": -0.668, "band_gap_with_spin_orbit_eV": 0.0, "states_at_fermi_level_with_spin_orbit_per_eV_per_atom": 0.61, "dimensions_of_bonding": 3, "is_polar": false, "nearest_neighbours_Å": {"Ni–Au": 2.76, "Y–Ni": 2.9, "Y–Au": 2.95}, "neighbours": {"Y1": "4 Ni (1 at 2.90, 2 at 2.97 and 1 at 3.04 Å), 3 Au (1 at 2.95 and 2 at 3.01 Å) and 7 Y at 3.64 to 3.74 Å", "Y2": "4 Au (1 at 2.95, 1 at 2.98 and 2 at 3.02 Å), 3 Ni (1 at 2.95 and 2 at 2.96 Å) and 5 Y (2 at 3.60, 2 at 3.70 and 1 at 3.72 Å)", "Ni": "2 Au at 2.76 Å and 7 Y at 2.90 to 3.04 Å", "Au": "2 Ni at 2.76 Å and 7 Y at 2.95 to 3.02 Å"}, "lowest_mixture_of_other_formulas": [{"formula": "YAu", "space_group": "Cmcm", "share_of_atoms": 0.5, "formation_energy_eV_per_atom": -0.957, "structure_is_from": "the Materials Project"}, {"formula": "YNi", "space_group": "Pnma", "share_of_atoms": 0.5, "formation_energy_eV_per_atom": -0.374, "structure_is_from": "the Materials Project"}], "energy_above_that_mixture_meV_per_atom": 22}, "notes_on_the_results": {"notes": ["No lower state came from starting with parallel or opposed spins."]}, "run_times": {"relaxation_and_ground_state": ["The learned potential PET-OMat, first guess at the structure, which DFT may not use (8 atoms): 8 s on 4 vCPUs (AMD EPYC).", "Our DFT code, r²SCAN single point, 8 runs (8 atoms): from 13 s (200 k-points, light settings) to 38 s (200 k-points, spin-polarised, light settings) on 4 vCPUs (AMD EPYC), summing to 3.3 min.", "Our DFT code, r²SCAN single point, 3 runs: from 11 s (8 atoms, 528 k-points) to 18 s (16 atoms, 100 k-points, spin-polarised, light settings) on 16 vCPUs (AMD EPYC), summing to 43 s.", "Our DFT code, r²SCAN relaxation (8 atoms, 210 k-points, 5 steps): 11 s on 16 vCPUs (AMD EPYC).", "Our DFT code, r²SCAN single point with band energies (8 atoms, 280 k-points, bands at 356 k-points): 15 s on 16 vCPUs (AMD EPYC).", "Our DFT code, r²SCAN single point with density of states (8 atoms, 96 k-points, 768-point k-mesh for the density of states): 10 s on 16 vCPUs (AMD EPYC).", "Our DFT code, r²SCAN+SOC single point with density of states (8 atoms, 96 k-points, 768-point k-mesh for the density of states): 31 s on 16 vCPUs (AMD EPYC).", "Together these used 43 vCPU-minutes."]}}